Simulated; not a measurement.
{"formula": "C5H10F2N2", "space_group": "C2/c", "property": "relaxed structure and formation energy", "method": {"name": "r²SCAN+rVV10", "program": "dft", "known_error": "On molecular and organic crystals with hydrogen in our tests, none with a Hubbard U, it put 14 formation energies 0.1 eV per atom below their measured enthalpies, and made volumes 5% too small, on average. Its competing phases and elements may have used any of our builds. Put on one zero, their energies agreed within 0.13 meV per atom in nine of ten, but about one magnetic run in fifty ended in another state."}, "notes": ["A learned potential took the relaxation's first steps, and DFT finished it. No distortion of lower symmetry was looked for, except any that an order of spins or orbitals brings, so the crystal may be unstable against one.", "The hull is built from a list of measured and predicted phases of these elements, in the same method. Most of those were relaxed by a learned potential and then loosely by DFT, which in a few left the potential's cell as it was.", "The formation energy leaves out zero-point energy, which matters with so much hydrogen.", "The cohesive energy is relative to free atoms, and not to free molecules.", "An organic compound can lie far above the hull and still keep, since its bonds change only over high barriers.", "The groups are judged by their atoms' distances, and leave out bonds to metals.", "A label such as C1 counts that element's sites, in the structure's order.", "The formation energy is relative to graphite, H₂ molecules, N₂ molecules and F₂ molecules.", "Our list of phases has no other structure of this formula, so none was compared.", "In a crystal of molecules, the gap in r²SCAN+rVV10 was typically 35 to 45% narrower than by G₀W₀ in our tests."], "values": {"formation_energy_eV_per_atom": -0.379, "energy_above_hull_meV_per_atom": 262, "cohesive_energy_eV_per_atom": 4.24, "band_gap_eV": 5.67, "gap_is_direct": false, "least_direct_gap_eV": 5.69, "density_g_per_cm3": 1.48, "volume_Å3_per_atom": 8.02, "magnetic_order": "none", "covalent_groups_of_non_metals_per_formula_unit": {"C5H10F2N2": 1}, "dimensions_of_bonding": 0, "is_polar": false, "nearest_neighbours_Å": {"C–H": 1.09, "C–F": 1.4, "C–N": 1.4}, "neighbours": {"C1": "2 N at 1.40 Å and 2 F at 1.40 Å", "C2": "2 H at 1.09 and 1.10 Å (109° apart), 1 N at 1.46 Å and 1 C at 1.52 Å (N–C–C 101°)", "C3": "3 H (2 at 1.09 and 1 at 1.10 Å) and 1 N at 1.45 Å", "H1, H2, H3, H4 and H5": "1 C at 1.09 to 1.10 Å", "N": "3 C (1 at 1.40, 1 at 1.45 and 1 at 1.46 Å)", "F": "1 C at 1.40 Å"}, "lowest_mixture_of_other_formulas": [{"formula": "NH4F", "space_group": "P-43m", "share_of_atoms": 0.632, "formation_energy_eV_per_atom": -0.962, "structure_is_from": "our own calculations"}, {"formula": "C", "share_of_atoms": 0.237}, {"formula": "CH4", "space_group": "I-43m", "share_of_atoms": 0.132, "formation_energy_eV_per_atom": -0.258, "structure_is_from": "the Materials Project"}], "energy_above_that_mixture_meV_per_atom": 262}, "measured": ["Measured at 100 K: a = 10.280 Å, b = 6.122 Å, c = 10.445 Å and β = 96.92° (Böttcher et al., Dalton Transactions, 2013; COD 7028421). The relaxed volume is 6.6% smaller. In the measured cell, the relaxed fractional coordinates put every atom but H within 0.07 Å of its measured place, and every H within 0.20 Å. A measured place of H is often rough, above all where it was found with X-rays, which hardly see H and put it too near the atom that it is bonded to.", "Measured: volume 8.59 Å³/atom (100 K, diffraction)."], "structure": {"cell": {"a": 10.07, "b": 5.993, "c": 10.168, "beta": 96.78}, "sites": [["C", "4e", 0, 0.0632, 0.25], ["C", "8f", 0.0561, 0.3004, 0.8068], ["C", "8f", 0.2009, 0.0119, 0.4047], ["H", "8f", 0.0168, 0.3272, 0.902], ["H", "8f", 0.1338, 0.4232, 0.7959], ["H", "8f", 0.1571, 0.0172, 0.4984], ["H", "8f", 0.2111, 0.4051, 0.0839], ["H", "8f", 0.2322, 0.1796, 0.3801], ["N", "8f", 0.1079, 0.0735, 0.7964], ["F", "8f", 0.0357, 0.2142, 0.1546]], "relaxed_in": "r²SCAN+rVV10", "before_relaxation": {"source": "a measured one from the Crystallography Open Database", "space_group": "C2/c", "cell": {"a": 10.28, "b": 6.122, "c": 10.445, "beta": 96.92}, "sites": [["C", "4e", 0, 0.0671, 0.25], ["C", "8f", 0.0551, 0.2894, 0.8054], ["C", "8f", 0.1978, 0.0147, 0.4016], ["H", "8f", 0.0209, 0.314, 0.889], ["H", "8f", 0.1234, 0.396, 0.7967], ["H", "8f", 0.1621, 0.017, 0.483], ["H", "8f", 0.2243, 0.422, 0.0894], ["H", "8f", 0.2249, 0.162, 0.381], ["N", "8f", 0.1063, 0.067, 0.7949], ["F", "8f", 0.035, 0.2136, 0.1576]]}}, "notes_on_the_results": {"notes": ["Its volume ends 7% smaller than in the measured structure from which it began. The calculation leaves out thermal and zero-point expansion.", "The strongest bonds, judged by their lengths, form separate C₅H₁₀N₂F₂ groups, and the shortest contact between those is H–F at 2.29 Å. Between atoms other than H it is C–F at 3.09 Å.", "The NH₄F in the mixture lies 11 meV per atom below a measured form, which is in space group P6_3mc (COD 2107259).", "The relaxed crystal is itself among the listed phases, and the Materials Project or the COD lists a sample in its space group.", "No moments survive from a start with parallel spins.", "The band gap is indirect, from Γ to a point near k = (0.25, 0, 0.34). At their nearest, the two edges' k-points lie 0.28 Å⁻¹ apart. The least direct gap lies at a point near k = (0.19, 0.02, 0.21). Here k is in the reciprocal axes of the conventional cell."]}, "run_times": {"relaxation_and_ground_state": ["The learned potential PET-MAD, first guess at the structure, which DFT may not use (38 atoms): 23 s on 4 vCPUs (AMD EPYC).", "r²SCAN+rVV10 single point (38 atoms, 30 k-points, spin-polarised): 12 s on 4 vCPUs (Intel Xeon 6975P-C).", "r²SCAN+rVV10 relaxation (38 atoms, 30 k-points, 13 steps): 32 s on 4 vCPUs (AMD EPYC 9R45).", "r²SCAN+rVV10 relaxation (38 atoms, 128 k-points, 2 steps): 10 s on 16 vCPUs (AMD EPYC).", "r²SCAN+rVV10 single point with band energies, 2 runs (38 atoms, 36 k-points): 9 s (bands at 15 k-points) and 29 s (bands at 74 k-points) on 4 vCPUs (Intel Xeon 6975P-C).", "r²SCAN+rVV10 single point with band energies (38 atoms, 36 k-points, bands at 31 k-points): 3 s on one H100 GPU.", "Together these used 9.7 vCPU-minutes and 3 s of an H100."]}}